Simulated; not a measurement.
{"formula": "MgGeSb2", "space_group": "I-42d", "property": "Mössbauer parameters", "of": {"nucleus": "121Sb"}, "method": {"name": "r²SCAN+rVV10", "program": "dft", "known_error": "In our tests its isomer shifts missed 16 measured ones by 0.5 mm/s on average, and its quadrupole couplings missed 83 measured ones of various elements, three of them Sb's, by 10% in the median."}, "notes": ["The parameters are for atoms at rest. Velocities are for the γ ray of 37.13 keV. The coupling is eQVzz, for the ground level's tabulated quadrupole moment Q of −543 mb (Stone, IAEA, INDC(NDS)-0833, 2021).", "The isomer shift is against InSb, from the density at the nucleus by a straight line that is fitted to the measured shifts of 16 sites. In our tests that line put InSb itself at +0.47 mm/s, and not at zero. How well it ranks similar crystals hasn't been tested.", "Spin–orbit coupling is left out, which can move the gradients at and beside Sb. In our tests it moved some heavy elements' by next to nothing, and Bi's in Bi₂Se₃ by over half.", "The remaining notes are on the crystal's structure and ground state.", "Without spin–orbit coupling, a narrow gap in r²SCAN+rVV10 of a compound of Sb, Te, Hg or Tl can be too wide as well as too narrow.", "With spin–orbit coupling a gap in r²SCAN+rVV10 is usually too narrow, so it needn't be nearer the real one than the gap without."], "values": {"sites": {"Sb": {"isomer_shift_mm_per_s": 0.31, "quadrupole_coupling_mm_per_s": 15.49, "Vzz_1e21_V_per_m2": -35.3, "asymmetry": 0.69, "Vzz_axis": "at 86° to its shortest bond (to Ge)"}}}, "structure": {"cell": {"a": 6.41, "c": 12.089}, "sites": [["Mg", "4a", 0, 0, 0], ["Ge", "4b", 0, 0, 0.5], ["Sb", "8d", 0.2717, 0.25, 0.125]], "relaxed_in": "r²SCAN+rVV10", "starting_structure": "a calculated one from the Alexandria database"}, "ground_state": {"method": "r²SCAN+rVV10", "program": "dft", "energy_above_hull_meV_per_atom": 94, "magnetic_order": "none"}, "notes_on_the_results": {"notes": ["By Löwdin's projections, Sb's valence shell holds 1.67 s and 3.86 p electrons, of which the p orbital along the axis of Vzz holds 1.65 electrons, and the two across it 1.11 each on average. These counts move charge from anions to cations, so they compare only between sites with like neighbours, and to about 0.03 electron. In our tests such counts followed large changes of a gradient, but not always those of about 10%. In a few test crystals an s electron was worth about −19 mm/s of shift, and a p electron +1."]}, "run_times": {"this_property": ["r²SCAN+rVV10 single point with electric field gradients (8 atoms, 147 k-points): 23 s on 4 vCPUs (AMD EPYC).", "r²SCAN+rVV10 single point (8 atoms, 147 k-points): 27 s on 4 vCPUs (AMD EPYC).", "Together these used 3.3 vCPU-minutes."]}}